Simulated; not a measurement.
{"formula": "Sc2Rh4GeSi", "space_group": "Amm2", "property": "electric field gradients and quadrupole couplings", "method": {"name": "r²SCAN", "program": "dft", "known_error": "In our tests on 74 crystals, 83 quadrupole couplings of various elements lay typically 10% from the measured ones, and within 25% four times in five, though small ones can be far off."}, "notes": ["The gradients are for atoms at rest. Vzz is the tensor's principal value of largest size. A coupling is the size of eQVzz/h, for the isotope's tabulated quadrupole moment Q (Stone, IAEA, INDC(NDS)-0833, 2021). A site's number counts its element's sites in the structure's order."], "caution": "Some of these results are doubtful; see the notes after them.", "structure": {"cell": {"a": 7.277, "b": 3.089, "c": 10.817}, "sites": [["Sc", "2a", 0, 0, 0], ["Sc", "2b", 0.5, 0, 0.0546], ["Rh", "4c", 0.212, 0, 0.6602], ["Rh", "4c", 0.2988, 0, 0.3897], ["Ge", "2a", 0, 0, 0.2737], ["Si", "2b", 0.5, 0, 0.7818]], "relaxed_in": "r²SCAN", "starting_structure": "a calculated one from the Open Quantum Materials Database"}, "values": {"sites": {"Sc1": {"Vzz_1e21_V_per_m2": -2.0, "asymmetry": 0.41, "Vzz_axis": "along a", "isotope": "45Sc", "quadrupole_coupling_size_MHz": 10.6, "highest_NQR_line_MHz": 2.24}, "Sc2": {"Vzz_1e21_V_per_m2": -1.8, "asymmetry": 0.32, "Vzz_axis": "along a", "isotope": "45Sc", "quadrupole_coupling_size_MHz": 9.58, "highest_NQR_line_MHz": 2.03}, "Rh1": {"Vzz_1e21_V_per_m2": 4.91, "asymmetry": 0.19}, "Rh2": {"Vzz_1e21_V_per_m2": 5.5, "asymmetry": 0.48}, "Ge": {"Vzz_1e21_V_per_m2": 9.41, "asymmetry": 0.27, "isotope": "73Ge", "quadrupole_coupling_size_MHz": 44.6, "highest_NQR_line_MHz": 7.39}, "Si": {"Vzz_1e21_V_per_m2": 2.85, "asymmetry": 0.49}}}, "ground_state": {"method": "r²SCAN", "program": "dft", "energy_above_hull_meV_per_atom": 71, "magnetic_order": "none"}, "notes_on_the_results": {"notes": ["At Rh1, Rh2, Ge and Si, a coarser mesh of k-points may change the gradient by up to a quarter, or by 0.04 × 10²¹ V/m² where it is small."]}, "run_times": {"this_property": ["r²SCAN single point with electric field gradients, 2 runs (8 atoms): 26 s (1,800 k-points) and 40 s (3,456 k-points) on 16 vCPUs (AMD EPYC)."]}}